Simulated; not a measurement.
{"formula": "La6CoRhPt2", "space_group": "R3", "property": "optical response and colour of a metal", "method": {"name": "r²SCAN", "program": "dft", "known_error": "In our tests on 21 metals, its reflectance near 633 nm missed the measured one by 4 percentage points in the median, but by 19 to 28 in copper, TiN and AuAl₂, and in an earlier test by 38 in VN."}, "notes": ["The spectrum is that of independent particles, without local fields or spin–orbit coupling. The free electrons' damping isn't calculated, but taken as 0.1 eV. The transitions between bands are smeared by 0.1 eV, and their lifetimes, which would smooth peaks and dips, are left out.", "A reflectance is a flat surface's at normal incidence, and the colour is that of its mirror reflection in daylight. They and ε are means over polarisations. The film is free-standing and has that mean ε, and the sunlight is AM1.5G. The sphere is far smaller than the wavelength, and a value for a range is a mean over photon energy.", "r²SCAN misplaces the f levels of La, so the transitions from or to them are unreliable.", "The lowest plasmon is taken as the first energy at which ε₁ rises through zero with an ε₂ under 2, or under 5 if that zero is sharp. The strongest peak of energy loss can lie far higher. Over 8 eV ε₁ often grazes zero, so the plasmon can be many eV wide, and another zero could have counted. Its energy hasn't been tested against measurement.", "The remaining notes are on the crystal's structure and ground state.", "r²SCAN puts the magnetic metals Cr, Fe and Co too low in energy beside many of their compounds, so one that has been made can seem unstable, most of all where that element is among its competing phases."], "values": {"unscreened_plasma_energy_of_free_electrons_eV": 2.24, "polarisation_of_plasmon_and_onset": "none, as they are those of the mean ε", "lowest_plasmon_eV": 10.86, "interband_onset_eV": null, "reflectance_percent": {"450 nm": 47, "550 nm": 51, "633 nm": 54, "650 nm": 55}, "permittivity_at_633_nm": {"ε1": -2.6, "ε2": 17}, "interband_ε2": {"0.5 eV": 58, "0.75 eV": 47, "1 eV": 37, "1.25 eV": 29, "1.5 eV": 25, "2 eV": 16, "3 eV": 11, "5 eV": 7.9}, "plasmonic_quality_−ε1/ε2_at_633_nm": 0.15, "colour_CIELAB": {"L*": 77, "a*": 0, "b*": 3, "C*": 3}, "sunlight_absorbed_by_an_opaque_piece_percent": 44, "daylight_through_a_10_nm_film_percent": 29, "width_of_hyperbolic_range_eV": 0.0, "absorption_of_a_small_sphere_in_water_um2_per_um3": {"400 to 700 nm": 19, "700 to 1350 nm": 5.5}, "mean_interband_ε2_from_800_to_2500_nm": 37}, "structure": {"cell": {"a": 7.206, "c": 19.93}, "sites": [["La", "9b", 0.0032, 0.6612, 0], ["La", "9b", 0.0006, 0.3159, 0.8316], ["Co", "3a", 0, 0, 0.7436], ["Rh", "3a", 0, 0, 0.245], ["Pt", "3a", 0, 0, 0.0855], ["Pt", "3a", 0, 0, 0.5821]], "relaxed_in": "r²SCAN", "starting_structure": "a calculated one from the Alexandria database"}, "ground_state": {"method": "r²SCAN", "program": "dft", "energy_above_hull_meV_per_atom": 101, "magnetic_order": "none"}, "notes_on_the_results": {"notes": ["The free electrons' plasma energy is 2.24 eV (2.2 across c and 2.3 along c). The mean ε₁ first rises through zero at 0.53 eV, but with an ε₂ of 59 that is too damped to count as a plasmon. The lowest zero that is sharp, or has little loss, is the plasmon at 10.86 eV.", "The mean ε₂ of the transitions between bands is already over 1 at 0.3 eV, the lowest energy that is looked at, so no onset is given. A clear window, in which it stays under 1 just above the plasmon, is looked for only where the plasmon lies under 5 eV.", "At 633 nm, depending on the polarisation, it reflects 51% across c and 59% along c, a contrast of 7 points by the unrounded values.", "The absorption of a small sphere of it in water has no strong, clear peak between 0.5 and 5 eV, but rises to 69 μm² per μm³ by 5 eV. The sphere's plasmon needs ε₁ near −3.5 and a small ε₂.", "From 0.66 eV to 0.95 eV, ε₁ is negative for one polarisation and positive for another, and that is the widest of several such stretches. But to count as hyperbolic it has to be larger in size than ε₂ in both, and no such range is 0.05 eV wide. Within that stretch it comes nearest at 0.80 eV, where ε is −2.5 + 42i across c and 4.8 + 52i along c."]}, "run_times": {"this_property": ["r²SCAN single point with independent-particle optics (10 atoms, 6×6×6 k-mesh, 243 bands, k·p interpolation between the k-points): 4.2 min on 4 vCPUs (AMD EPYC)."]}}